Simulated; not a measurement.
{"title": "A matched pair for the selective deposition of Ru: Ru(tmm)(CO)₃, with ethanedithiol as the inhibitor, on Ru(0001) and on SiO₂", "precursor": "Ru(tmm)(CO)₃ [tricarbonyl(trimethylenemethane)ruthenium]", "inhibitor": "ethanedithiol [1,2-ethanedithiol]", "series": ["Selective deposition: Ru(tmm)(CO)₃ [tricarbonyl(trimethylenemethane)ruthenium], after each inhibitor, on two surfaces. The first is bare Ru(0001), and the second is amorphous SiO₂ with 4.1 OH per nm²"], "method": "Plane-wave PAW DFT, on periodic slabs. Learned potentials quenched any glass and proposed the poses and paths, and r²SCAN+rVV10 refined the lowest, so it gives the structures, bond lengths and charges. The other functionals' energies are single points on those structures, with hybrids only where the slab has a gap. A lower pose or path may exist, and only a few sorts of first reaction were searched. On a layer those were up to three sorts at what is left of the surface, and one attack on the inhibitor.", "known_errors": "Such calculations failed our test of whether they predict a measured selectivity. A kinetic rule, which we fixed beforehand, turned their energies into a call of growth on one surface, on the other, or with no selectivity. It was right for 22 of 50 published cases (44%), where always saying “no selectivity” is right for 25. Of the 25 selective cases it got 6 and had 3 backwards, and it called 9 of the other 25 selective. Where all the functionals agreed it was right for 19 of 38. On 24 further cases it got 11, as does that same guess. This tests the slabs, the energies and that rule together, and says nothing of any one energy's accuracy. The simpler comparisons of rates that are given here weren't tested themselves, and neither they nor the methods' agreement should be read as a forecast of whether or where a film grows. Each surface is one small, ideal patch, which is taken to stay as it is. A rate is that of the most reactive site that was found, however scarce, so a face with few such sites can seem as reactive as one with many. Steps, grain boundaries, dirt, later reactions, the precursor's decomposition in the gas and the growth of nuclei are left out, so a ratio of first steps' rates isn't a film's selectivity. This method's transition states missed our check against measurements: r²SCAN+rVV10 put 18 of 19, mostly of small molecules on silicon and metals, lower against the gas than experiments do, and was off by 0.38 eV on average (76% of their mean size, or 3.7 decades in a rate at 250 °C), and rev-vdW-DF2 by 0.30 eV (59%). A second check judged r²SCAN+rVV10's mean errors by pass marks that we fixed beforehand. Its measurements are mostly of small molecules, and its desorptions mostly of weakly bound ones, near 200 K. The 55 free-energy barriers to desorption from metals were 22% off, mostly too high, which passes, but is no better than guessing one value for all (rev-vdW-DF2 was 30% off, mostly too low, and misses). Without Au and Ag r²SCAN+rVV10's error is 32%, which would miss. The 31 on bare oxides and graphite were 18% off, which passes (rev-vdW-DF2 was 29% off, and misses). The 20 prefactors of desorption were 1.5 decades off, mostly too high, which only just passes, but is no better than guessing one value for all. The 16 free-energy barriers to a first reaction on metals were 26% off, mostly too low, which misses (rev-vdW-DF2 was 26% off, mostly too low, and misses). The 14 free-energy barriers to a layer's decomposition on metals were 51% off, mostly too high, which misses, and is no better than guessing one value for all (rev-vdW-DF2 was 50% off, and misses). The worst was four times too high, in a perfect layer that left its fragments no free site, and 3 more layers gave no value. The 10 chances that a precursor reacts at a collision were 4.2 decades off, too high in 8, which misses, and is no better than guessing one value for all (rev-vdW-DF2 was 4.0 decades off, too high in 8, and misses). About half of those references are our estimates from the dose that saturates a face, whereas the calculation is for its best site. The 12 chances that H₂ or CH₄ reacts at a collision with a metal were 1.6 decades off, too high in 12, which passes (rev-vdW-DF2 was 1.0 decades off, too high in 10, and passes). The 43 full layers' densities were 27% off, which misses. On metals the outcome was right for 42 of 43 molecules that react on heating, and 18 of 27 that leave whole, which misses. Another 5 of its slowest cases hadn't ended. No rate was checked for a precursor of Mo, Ru or Hf, on a native oxide, or for any precursor on a layer. The SiO₂ slab isn't in its lowest form. The values here count from the slab as it was prepared, unless they say otherwise.", "definitions": "Energies are electronic ones, in eV, with no zero-point term. A binding energy, a top and a reaction energy count from the surface and the molecule apart, and are negative where they lie lower. A reaction's top is its highest saddle, or what stands in for one, and its products may lie higher still. Its barrier is that top above the whole molecule's bound state, as it's given. No barrier was searched between that state and the gas or a path's start, so the desorption barrier is taken as the binding's size. A reaction's values are those of the site where its path was followed, and its product may lie lower at another. A table of the fastest reaction's rates takes each method's own fastest at each temperature. But on a layer each reaction's way in from the gas was followed too, and gives the top where it's the harder step. A layer's loss counts from the intact layer, with any co-reactant apart. It's that of one of the better-held molecules, so a weaker one may go sooner, and the last ones later. A method that has no value for it is given r²SCAN+rVV10's in the fates. Those and the uptakes are a freshly dosed layer's, before any co-reactant. A star marks what is bound to the surface, and ·H a molecule or ligand that has taken up a hydrogen.", "rates": {"about": "Rates are by transition-state theory, from each named method's energies on r²SCAN+rVV10's structures, with a value for each temperature. The spread is the range of the methods' logarithms. rev-vdW-DF2 and optB88-vdW are close kin, so their agreement shows little. Gases are ideal, with their translation, rigid rotation, symmetry number and spin. Calculated vibrations are r²SCAN+rVV10's harmonic ones, of the whole molecule and of the surface's light atoms that it engages. A small imaginary one counts as real, and any under 50 cm⁻¹ is raised to that. Estimated vibrations come from a rule of ours, which turns a gas's rigid motions into soft vibrations and is fitted to calculated ones, so their prefactors are only typical ones. On 919 calculated states, most of them outside that fit, it misses the free energy's thermal part by 12% on average (about 13-fold in a rate at 280 °C), and by far more with bulky ligands, so it's shifted to match a like calculated state where there is one. For a bulky precursor that is bonded or reacting on an insulator's layer, that shift instead comes from fits of ours to how tightly its structure is held, made on about 4,000 calculated states. With each face left out in turn, they miss those states' thermal part by 5% on average (about threefold in a rate at 250 °C). They're less sure in the most crowded states, and at a top that is no saddle. On a conductor's layer the same fits are used, and are less sure, since they were made on insulators. They're corrected there by half of their mean miss on the clean face, for that precursor or else for others. Every site is taken to cover 0.2 nm², to match the calculated one, to ignore its neighbours and to trap each molecule that strikes it while it's empty. Desorption follows from that by detailed balance. “At once” marks a constant over kT/h, about 10¹³ s⁻¹, where this theory fails and no spread is given. A reaction's rate is how fast an unreacted site is converted for good, if that were its only reaction. A product can fall back until its by-product leaves, or until a further step uses it up, which is assumed to take a second. Only the time that a site spends unreacted is counted, so a rate can exceed that step's. A reaction with no barrier, whose product lies below the bound molecule, is taken straight from the gas, with no wait as that molecule, so its rate is an upper limit. An H atom that splits off an arriving molecule on a metal is assumed not to return. The rate includes the wait for a molecule, so it can't exceed the collisions, and methods that all reach that limit may still differ on the barrier. Tunnelling, other conformers and a weakly bound molecule's free gliding are left out, so the spread isn't the whole error. These are single steps on an ideal face, and not rates of growth.", "celsius": [150, 250, 350], "pressures_Pa": {"precursor": 10, "inhibitor": 100}}, "surfaces": {"Ru(0001)": {"is": "bare Ru(0001)", "work_function_eV": {"r²SCAN+rVV10": 5.15}}, "SiO₂": {"is": "amorphous SiO₂ with 4.1 OH per nm²", "note": "This is one patch of 1.5 nm² of one glass, whose sites differ from each other and from other patches'. It has strained small rings, and hollows about 5 Å deep.", "its_form_here": "These are the values of another form of the surface, 0.02 eV below the prepared one in r²SCAN+rVV10, to which it relaxed once a molecule was taken off.", "slab's_band_edges_from_the_vacuum_eV": {"r²SCAN+rVV10": {"highest_filled": -7.92, "lowest_empty": -1.73}, "HSE06-D3(BJ)": {"highest_filled": -8.86, "lowest_empty": -1.55}}}}, "precursor_on_the_clean_surfaces": {"Ru(0001)": {"cell": "1.01 nm², 64 atoms before the gas, 3×3 k-points and 540 eV", "doubts": ["Some of these results are doubtful; see the notes after them."], "whole_molecule": {"held_by": "10 bonds between its C and the face's Ru, 3 bonds between its Ru and the face's Ru and 1 bond between its O and the face's Ru", "shortest_distances_Å": {"its C to the face's Ru": 2.0, "its Ru to the face's Ru": 2.66, "its O to the face's Ru": 2.19}, "its_most_stretched_bond": "Ru–C, by 61%", "bader_charge_of_the_bound_molecule_e": -1.39, "binding_energy_eV": {"r²SCAN+rVV10": -4.17, "rev-vdW-DF2": -3.54, "optB88-vdW": -3.2, "spread": "0.97 eV (23%)"}, "vibrations": "calculated", "desorption": {"log10_prefactor_per_second_at_250_C": 18.9, "log10_rate_constant_per_second": {"r²SCAN+rVV10": [-32.3, -22.5, -15.8], "rev-vdW-DF2": [-24.7, -16.3, -10.7], "optB88-vdW": [-20.7, -13.1, -8.0], "spread": [11.6, 9.4, 7.8]}}}, "fastest_reaction_by_r²SCAN+rVV10_at_250_C": {"equation": "Ru(tmm)(CO)₃ → C₇H₅O₃Ru* + H*, by C–H scission", "doubts": ["Its top is the highest structure on the lowest way through all that DFT's search calculated, and may be no true saddle.", "Some of these results are doubtful; see the notes after them."], "sort": "scission of one of its C–H bonds", "lengths_at_its_top_Å": {"C–H, parting": 1.57}, "bader_charge_of_the_gas's_atoms_at_its_end_e": -1.74, "reaction_energy_eV": {"r²SCAN+rVV10": -4.55, "rev-vdW-DF2": -3.88, "optB88-vdW": -3.49, "spread": "1.06 eV (23%)"}, "vibrations": "calculated", "log10_prefactor_per_second_at_250_C": 13.1, "notes_on_the_results": {"doubts": ["An approximate top stands in for its transition state, so its rate is rough."]}}, "other_reactions": [{"equation": "Ru(tmm)(CO)₃ → Ru(tmm)(CO)₂* + CO*", "doubts": ["Some of these results are doubtful; see the notes after them."], "r²SCAN+rVV10": {"reaction_energy_eV": -4.26}, "notes_on_the_results": {"doubts": ["At 250 °C its product mostly falls back.", "Its top has no imaginary vibration among the atoms that were moved, so it's very flat, or needs more of the face to move.", "Its reaction energy is that of a lower form of the product, to which no way was calculated."]}}], "notes_on_the_results": {"doubts": ["The bound molecule has a bond far longer than in the gas (Ru–C, by 61%), so it's only loosely called whole. Its binding, and the barriers that count from it, are those of a molecule that has already opened or partly come apart."]}}, "SiO₂": {"cell": "1.45 nm², 101 atoms before the gas, 1×1 k-points and 540 eV", "whole_molecule": {"held_by": "1 hydrogen bond between its O and the face's H", "shortest_distances_Å": {"its O to the face's H": 2.04}, "bader_charge_of_the_bound_molecule_e": 0.04, "binding_energy_eV": {"r²SCAN+rVV10": -0.86, "rev-vdW-DF2": -0.73, "optB88-vdW": -1.06, "HSE06-D3(BJ)": -0.93, "ωB97M-V": -0.89, "spread": "0.33 eV (38%)"}, "vibrations": "calculated", "desorption": {"log10_prefactor_per_second_at_250_C": 17.6, "log10_rate_constant_per_second": {"r²SCAN+rVV10": [8.8, 10.5, 11.6], "rev-vdW-DF2": [10.3, 11.7, 12.7], "optB88-vdW": [6.3, 8.5, 9.9], "HSE06-D3(BJ)": [7.9, 9.8, 11.0], "ωB97M-V": [8.4, 10.2, 11.4], "spread": [4.0, 3.2, 2.8]}}}, "fastest_reaction_by_r²SCAN+rVV10_at_250_C": {"equation": "O–H* + Ru(tmm)(CO)₃ → O–Ru(CO)₃(tmm·H)*", "doubts": ["Some of these results are doubtful; see the notes after them."], "sort": "addition of the face's O–H to its tmm ligand and its Ru", "lengths_at_its_top_Å": {"O–H, parting": 1.51, "H–C, forming": 1.3, "Ru–O, forming": 3.41}, "bader_charge_of_the_gas's_atoms_at_its_end_e": 0.73, "reaction_energy_eV": {"r²SCAN+rVV10": -1.23, "rev-vdW-DF2": -1.05, "optB88-vdW": -1.39, "HSE06-D3(BJ)": -1.19, "ωB97M-V": -1.33, "spread": "0.34 eV (28%)"}, "vibrations": "calculated", "log10_prefactor_per_second_at_250_C": 12.0, "notes_on_the_results": {"doubts": ["By r²SCAN+rVV10 at 250 °C its product mostly falls back, so its rate rests on the assumed further step, and would be higher if that is quicker.", "Its reaction energy is that of a lower form of the product, to which no way was calculated."]}}, "other_reactions": [{"equation": "Ru(tmm)(CO)₃ → Ru(tmm)(CO)₂* + CO", "doubts": ["Some of these results are doubtful; see the notes after them."], "r²SCAN+rVV10": {"reaction_energy_with_the_by_product_in_the_gas_eV": 0.93}, "notes_on_the_results": {"doubts": ["Its saddle is very loose, or another motion's."]}}]}}, "inhibitor_on_the_clean_surfaces": {"Ru(0001)": {"cell": "1.01 nm², 64 atoms before the gas, 3×3 k-points and 510 eV", "whole_molecule": {"held_by": "4 bonds between its S and the face's Ru", "shortest_distances_Å": {"its S to the face's Ru": 2.27}, "its_most_stretched_bond": "C–S, by 4%", "bader_charge_of_the_bound_molecule_e": -0.1, "binding_energy_eV": {"r²SCAN+rVV10": -2.97, "rev-vdW-DF2": -2.58, "optB88-vdW": -2.36, "spread": "0.61 eV (21%)"}, "vibrations": "calculated", "desorption": {"log10_prefactor_per_second_at_250_C": 19.2, "log10_rate_constant_per_second": {"r²SCAN+rVV10": [-15.3, -8.7, -4.3], "rev-vdW-DF2": [-10.7, -5.0, -1.1], "optB88-vdW": [-8.1, -2.9, 0.7], "spread": [7.2, 5.8, 5.0]}}}, "fastest_reaction_by_r²SCAN+rVV10_at_250_C": {"equation": "ethanedithiol → C₂H₅S₂* + H*, by S–H scission", "doubts": ["Some of these results are doubtful; see the notes after them."], "sort": "scission of its S–H bond", "bader_charge_of_the_gas's_atoms_at_its_end_e": -0.63, "vibrations": "calculated", "notes_on_the_results": {"doubts": ["No barrier was found on the path to its product, so its rate is an upper limit.", "Its reaction energy is that of a lower form of the product, to which no way was calculated."]}}, "other_reactions": [{"equation": "ethanedithiol → C₂H₅S₂* + H*, by C–H scission", "doubts": ["Some of these results are doubtful; see the notes after them."], "notes_on_the_results": {"doubts": ["Its reaction energy is that of a lower form of the product, to which no way was calculated."]}}]}, "SiO₂": {"cell": "1.45 nm², 101 atoms before the gas, 1×1 k-points and 540 eV", "whole_molecule": {"held_by": "2 hydrogen bonds between its S and the face's H", "shortest_distances_Å": {"its S to the face's H": 2.38}, "bader_charge_of_the_bound_molecule_e": 0.07, "binding_energy_eV": {"r²SCAN+rVV10": -0.89, "rev-vdW-DF2": -0.89, "optB88-vdW": -1.08, "HSE06-D3(BJ)": -1.02, "ωB97M-V": -0.88, "spread": "0.20 eV (22%)"}, "vibrations": "calculated", "desorption": {"log10_prefactor_per_second_at_250_C": 16.5, "log10_rate_constant_per_second": {"r²SCAN+rVV10": [7.2, 9.0, 10.2], "rev-vdW-DF2": [7.3, 9.1, 10.2], "optB88-vdW": [5.0, 7.2, 8.7], "HSE06-D3(BJ)": [5.7, 7.8, 9.1], "ωB97M-V": [7.4, 9.1, 10.3], "spread": [2.4, 1.9, 1.6]}}}, "fastest_reaction_by_r²SCAN+rVV10_at_250_C": {"equation": "OH* + ethanedithiol → C₂H₅S₂* + H₂O", "sort": "condensation of its S–H with the face's O–H group", "lengths_at_its_top_Å": {"S–H, parting": 1.97, "Si–O, parting": 1.79, "H–O, forming": 1.03, "Si–S, forming": 2.62}, "reaction_energy_with_the_by_product_in_the_gas_eV": {"r²SCAN+rVV10": 0.45, "rev-vdW-DF2": 0.38, "optB88-vdW": 0.34, "HSE06-D3(BJ)": 0.29, "ωB97M-V": 0.44, "spread": "0.16 eV (36%)"}, "the_same_with_the_product_settled_to_a_lower_form_which_the_rates_do_not_use_eV": {"r²SCAN+rVV10": 0.28, "rev-vdW-DF2": 0.23, "optB88-vdW": 0.15, "HSE06-D3(BJ)": 0.09, "ωB97M-V": 0.27, "spread": "0.19 eV (68%)"}, "desorption_barrier_of_the_by_product_eV": {"r²SCAN+rVV10": 0.68, "rev-vdW-DF2": 0.64, "optB88-vdW": 0.68, "HSE06-D3(BJ)": 0.65, "ωB97M-V": 0.61, "spread": "0.07 eV (10%)"}, "vibrations": "calculated", "log10_prefactor_per_second_at_250_C": 10.3}, "other_reactions": [{"equation": "ethanedithiol → C₂H₅S₂* + H*, by S–H scission, opening one of the face's Si–O bonds", "notes_on_the_results": {"doubts": ["At 250 °C its product mostly falls back."]}}]}}, "inhibitor_layers": {"Ru(0001)": {"form": "a layer of C₂H₅S₂ from ethanedithiol, held by S–Ru bonds (ethanedithiol → C₂H₅S₂* + ½ H₂)", "molecules_in_the_cell": 5, "molecules_per_nm2": 3.2, "height_Å": 4.2, "bonds_to_the_face": {"S–Ru": {"for_each_molecule": 4.8, "mean_Å": 2.37}}, "share_of_the_face_hidden_from_above": 0.84, "widest_opening_from_above_Å": 1.9, "widest_opening_with_one_missing_Å": 4.2, "energy_of_adding_the_first_eV": {"r²SCAN+rVV10": -3.82, "rev-vdW-DF2": -3.45, "optB88-vdW": -3.25, "spread": "0.57 eV (15%)"}, "loss_by_heat": {"equation": "C₂H₅S₂* → C₂H₄ + HS* + S*", "doubts": ["Some of these results are doubtful; see the notes after them."], "reaction_energy_eV": {"r²SCAN+rVV10": -1.34, "rev-vdW-DF2": -1.4, "optB88-vdW": -1.56, "spread": "0.22 eV (16%)"}, "vibrations": "calculated and estimated", "log10_rate_of_crossing_its_top_per_molecule_per_second": {"r²SCAN+rVV10": [10.9, 11.4, 11.8], "rev-vdW-DF2": [12.2, 12.4, 12.6], "optB88-vdW": [12.6, 12.7, 12.8], "spread": [1.7, 1.3, 1.0]}, "notes_on_the_results": {"doubts": ["Bonds other than its own changed too, and the energies include that.", "In C₂H₅S₂* → C₂H₄ + HS* + S* nothing was followed to the gas. Its products lie where the path ended, which may be far above their lowest places. So the molecule may decompose nearly as fast as it crosses that top.", "Its molecules also rest on the face by a fully bonded N, O or S. Scissions at that atom weren't searched, so the layer may go far sooner than this."]}}}, "SiO₂": {"form": "a layer of C₂H₅S₂ and H from ethanedithiol, held by S–Si bonds, in which each molecule has opened one of the face's own bonds (ethanedithiol → C₂H₅S₂* + H*)", "doubts": ["Some of these results are doubtful; see the notes after them."], "molecules_in_the_cell": 5, "molecules_per_nm2": 3.4, "height_Å": 3.5, "bonds_to_the_face": {"S–Si": {"for_each_molecule": 1.0, "mean_Å": 2.12}}, "share_of_the_face_hidden_from_above": 0.87, "widest_opening_from_above_Å": 2.1, "widest_opening_with_one_missing_Å": 3.6, "face's_protons_left_in_the_cell": {"O–H": 10}, "energy_of_adding_the_first_eV": {"r²SCAN+rVV10": -1.3, "rev-vdW-DF2": -1.18, "optB88-vdW": -1.34, "HSE06-D3(BJ)": -1.42, "ωB97M-V": -1.28, "spread": "0.24 eV (18%)"}, "notes_on_the_results": {"doubts": ["By r²SCAN+rVV10 this form wouldn't be taken up in 100 s at 100 Pa and then stay for a second, between 100 and 300 °C, so the layer may not form.", "Its first molecule's energy is -1.30 eV in r²SCAN+rVV10, where the separate calculation of its reactions on the clean face gave -0.52, at another site or in another pose or cell."]}}}, "precursor_on_a_full_layer": {"Ru(0001)": {"note": "These take the layer as given, though r²SCAN+rVV10 doesn't show it to stay at 150 or 250 or 350 °C.", "cell": "1.57 nm², with 145 atoms in the slab and its layer, 2×2 k-points and a cutoff of 540 eV", "whole_molecule": {"held_by": "no bond or hydrogen bond, going by distances", "shortest_distances_Å": {"its O to an inhibitor's H": 2.46}, "height_of_its_Ru_above_the_undisturbed_layer's_highest_heavy_atom_Å": 3.2, "bader_charge_of_the_bound_molecule_e": -0.05, "binding_energy_eV": {"r²SCAN+rVV10": -0.48, "rev-vdW-DF2": -0.35, "optB88-vdW": -0.52, "spread": "0.17 eV (35%)"}, "vibrations": "estimated", "desorption": {"log10_rate_constant_per_second": {"r²SCAN+rVV10": ["at once", "at once", "at once"], "rev-vdW-DF2": ["at once", "at once", "at once"], "optB88-vdW": [12.7, "at once", "at once"]}}}, "other_reactions": [{"equation": "Ru(tmm)(CO)₃ → C₇H₅O₃Ru* + H*, by C–H scission", "r²SCAN+rVV10": {"reaction_energy_eV": 0.22}}]}, "SiO₂": "It wasn't calculated, since this layer isn't shown to stay at any of these temperatures, by any of the methods."}, "precursor_on_a_layer_with_one_molecule_missing": {"Ru(0001)": {"note": "These take the layer as given, though r²SCAN+rVV10 doesn't show it to stay at 150 or 250 or 350 °C.", "cell": "1.57 nm², with 136 atoms in the slab and its layer, 2×2 k-points and a cutoff of 540 eV", "doubts": ["Some of these results are doubtful; see the notes after them."], "not_searched": ["No further reaction was searched, since in the learned potential the precursor reacts freely with the face itself."], "whole_molecule": {"held_by": "bonding of its C to the face's Ru, bonding of its Ru to the face's Ru, bonding of its O to the face's Ru and hydrogen bonding of its O to an inhibitor's H", "shortest_distances_Å": {"its C to the face's Ru": 2.07}, "height_of_its_Ru_above_the_undisturbed_layer's_highest_heavy_atom_Å": -1.1, "bader_charge_of_the_bound_molecule_e": -1.7, "binding_energy_eV": {"r²SCAN+rVV10": -3.0, "rev-vdW-DF2": -2.53, "optB88-vdW": -2.42, "spread": "0.58 eV (19%)"}, "vibrations": "estimated", "desorption": {"log10_prefactor_per_second_at_250_C": 19.9, "log10_rate_constant_per_second": {"r²SCAN+rVV10": [-15.5, -8.7, -4.1], "rev-vdW-DF2": [-10.0, -4.3, -0.4], "optB88-vdW": [-8.7, -3.2, 0.5], "spread": [6.8, 5.5, 4.6]}}}, "fastest_reaction_by_r²SCAN+rVV10_at_250_C": {"equation": "Ru(tmm)(CO)₃ → Ru(tmm)(CO)₂* + CO*", "doubts": ["Some of these results are doubtful; see the notes after them."], "sort": "scission of its Ru–CO bond", "lengths_at_its_top_Å": {"Ru–C, parting": 3.36}, "reaction_energy_eV": {"r²SCAN+rVV10": -2.51, "rev-vdW-DF2": -2.06, "optB88-vdW": -2.03, "spread": "0.48 eV (19%)"}, "vibrations": "estimated", "log10_prefactor_per_second_at_250_C": 12.4, "notes_on_the_results": {"doubts": ["By r²SCAN+rVV10 at 250 °C its product mostly falls back, so its rate rests on the assumed further step, and would be higher if that is quicker, as when its parts move apart on the metal or one of them desorbs.", "Its saddle wasn't followed down to the reactants and the products.", "Other bonds changed too, or an inhibitor was pushed up, and the energies include that."]}}, "notes_on_the_results": {"doubts": ["The search moved inhibitors by up to 1.7 Å across the face, and the energies include that. No barrier to those moves was calculated, so the layer may block more than this shows."]}}, "SiO₂": "It wasn't calculated, since this layer isn't shown to stay at any of these temperatures, by any of the methods."}, "comparison": {"about": "These are calculated steps on ideal slabs, and no forecast of whether or where a film grows, even where the methods agree. A rule that we built on such steps called 22 of 50 published cases of selective deposition rightly (44%), where always saying “no selectivity” gets 25. What follows comes from the same states as the rates above. The precursor's uptake is how often an empty site gains it for at least a second. Where the bound molecule stays that long, every collision is assumed to count, less any that a calculated saddle before that state turns back. Otherwise it's the collisions times the chance of its likeliest reaction that leaves its central atom there. It has a range where a product can fall back or carry that atom off, or where the whole molecule, if it ignored its neighbours, would fill most sites but leaves within a second, as the further step that uses that state up takes a second or no time. Where r²SCAN+rVV10 has a by-product leave within that second, its calculated exit is the further step, and gives no range. By our own criterion the inhibitor stays where a lone molecule takes the layer's form within 100 s at 100 Pa, and then can't return to the gas within a second. A form that loses an H to a metal, or an acidic one to a bare metallic nitride's N or a metal's adsorbed O (whose hop to the metal is assumed), stays instead unless it's over 0.2 eV uphill in free energy, with that H adsorbed or gone as H₂ at 0.1 Pa, and always where we lack the H's energy. The layer is then taken to be complete, unless heat removes one of its molecules, or takes one over the top of a scission on a metal (other than a β hydrogen's), within a second, which may only thin it, and the precursor then has no rate. Nor has it where a form that wouldn't last crosses such a top, or loses one of two fragments other than H, sooner than it returns to the gas. Otherwise, where no form stays the surface is taken to be clean, though a few molecules may still break there, and where only another form does, whose layer wasn't calculated, the precursor has no rate. A layer is full by our own cut-off on what a further molecule gains, and a missing molecule's site is as it was before the inhibitor came. Further bonds, cross-links and reactions of a molecule's leftover ligands are left out, and only a few sorts of loss were searched. A form that has given off a by-product is assumed not to return, though on a hydroxylated oxide it might, by taking a neighbouring OH's proton.", "the_inhibitor's_fate": {"Ru(0001)": {"note": "These leave out a possible way of decomposing, which wasn't searched.", "r²SCAN+rVV10": ["thins or decomposes", "thins or decomposes", "thins or decomposes"], "rev-vdW-DF2": ["thins or decomposes", "thins or decomposes", "thins or decomposes"], "optB88-vdW": ["thins or decomposes", "thins or decomposes", "thins or decomposes"]}, "SiO₂": {"r²SCAN+rVV10": ["doesn't stay by the paths that were found", "doesn't stay by the paths that were found", "doesn't stay by the paths that were found"], "rev-vdW-DF2": ["doesn't stay by the paths that were found", "doesn't stay by the paths that were found", "doesn't stay by the paths that were found"], "optB88-vdW": ["doesn't stay by the paths that were found", "doesn't stay by the paths that were found", "doesn't stay by the paths that were found"], "HSE06-D3(BJ)": ["doesn't stay by the paths that were found", "doesn't stay by the paths that were found", "doesn't stay by the paths that were found"], "ωB97M-V": ["doesn't stay by the paths that were found", "doesn't stay by the paths that were found", "doesn't stay by the paths that were found"]}}, "log10_of_the_precursor's_uptake_on_Ru(0001)_over_that_on_SiO₂": {"without the inhibitor": {"r²SCAN+rVV10": [7.6, 8.0, "7.0 to 9.6"], "rev-vdW-DF2": [8.5, "7.9 to 9.6", "7.5 to 11.0"], "optB88-vdW": [4.5, "4.7 to 6.4", "4.8 to 8.3"], "spread": [4.0, 3.3, 2.7]}}, "at_250_C": {"the inhibitor": "By r²SCAN+rVV10, on Ru(0001) the inhibitor thins or decomposes, and on SiO₂ it doesn't stay by the paths that were found. On Ru(0001) heat breaks up a better-held molecule of the layer in very roughly 10^-11 s (C₂H₅S₂* → C₂H₄ + HS* + S*, -1.3 eV), though its fragments may rejoin. What that leaves can differ from the calculated gap. ", "without the inhibitor": "By r²SCAN+rVV10, on Ru(0001) the precursor binds by 4.2 eV and stays, and is assumed to be taken up at every collision, which is an upper limit, as any barrier on its way in is left out. On Ru(0001) its bound state already has a bond far longer than in the gas, and so is partly reacted. On SiO₂ the precursor is taken up by reacting (O–H* + Ru(tmm)(CO)₃ → O–Ru(CO)₃(tmm·H)*), at about 10^-4 s⁻¹. Its calculated uptake is at least tenfold faster on Ru(0001) by all 3 methods."}}, "run_times": {"about": "Measured hours of all the calculations that this pair draws on, most of which other records share. A card is a GPU.", "programs": ["dft", "dft", "PET-MAD-S 1.6.0", "dft-python", "simple-dftd3 1.7"], "r²SCAN+rVV10": {"core_hours": 1239.86}, "rev-vdW-DF2": {"core_hours": 193.72}, "optB88-vdW": {"core_hours": 214.84}, "HSE06-D3(BJ)": {"core_hours": 1.39, "card_hours": 0.12}, "ωB97M-V": {"core_hours": 5.01, "card_hours": 0.27}, "searches, and other runs": {"core_hours": 566.72, "card_hours": 0.28}}}